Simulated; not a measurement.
{"formula": "Ag2HgSiTe3Se", "space_group": "Cm", "property": "phonon spectrum", "method": {"name": "harmonic phonons by finite displacements in r²SCAN+rVV10", "program": "The DFT code for the forces and phonopy 4.13 for the dynamical matrices, with our own scripts for the force constants, their interpolation and the sums", "known_error": "In our tests of r²SCAN on insulators without moments, the highest optical frequency at Γ, without any longitudinal shift, was typically 1.3% from the measured one (91 crystals) and the entropy at 298 K 1.2% (62), with nine in ten within about 6 and 4%, but one soft polar mode was 30% too low. Those tests had phonopy's usual interpolation, and not this one, which hasn't been tested against measurement. It's least sure for the softest sound waves, which it can make too stiff or too soft, and so for the displacements, above all in layers, chains or molecules."}, "notes": ["The force constants are from frozen waves at 6 distinct wavevectors, on a superlattice that is at least 12 Å across.", "The LO–TO splitting is from Born charges and ε∞ found by perturbation theory with r²SCAN.", "The optical frequencies at Γ are without the shift of the longitudinal modes.", "The sums over the modes are given whether or not the crystal survives to each temperature, and leave out anharmonicity and thermal expansion.", "An instability between the calculated wavevectors could be missed, as could a weak one to a uniform strain.", "The Debye temperature is that of a Debye spectrum with the same mean frequency, and can lie far from the usual one, which rests on the sound waves.", "Wavevectors q are in the reciprocal axes of the conventional cell. After ≡ comes the shortest equivalent one.", "The values leave out spin–orbit coupling.", "The remaining notes are on the crystal's structure and ground state.", "r²SCAN+rVV10 puts Cu's and Ag's filled d levels too high, so such a compound's gap is typically 0.6 to 1.1 eV too narrow, and can close."], "caution": "The crystal's structure or ground state is in some doubt; see the notes after the results.", "structure": {"cell": {"a": 8.889, "b": 8.701, "c": 7.447, "beta": 125.55}, "sites": [["Ag", "4b", 0, 0.2259, 0], ["Hg", "2a", 0.4059, 0, 0.4877], ["Si", "2a", 0.9628, 0, 0.532], ["Te", "2a", 0.3158, 0, 0.7897], ["Te", "4b", 0.3719, 0.2748, 0.27], ["Se", "2a", 0.8376, 0, 0.7218]], "relaxed_in": "r²SCAN+rVV10", "starting_structure": "a calculated one from the Open Quantum Materials Database"}, "values": {"has_imaginary_modes": false, "highest_frequency_cm-1": 426, "optical_frequencies_at_gamma_cm-1": [17, 29, 36, 43, 57, 59, 87, 99, 102, 122, 125, 134, 135, 143, 144, 157, 170, 173, 316, 326, 411], "highest_longitudinal_frequency_at_gamma_cm-1": 421, "frequencies_at_zone_boundary_cm-1": {"q = (0, 0, 1/2)": [16, 22, 25, 29, 32, 34, 54, 55, 71, 87, 91, 110, 123, 126, 131, 135, 144, 144, 154, 170, 172, 322, 332, 419], "q = (1, 0, 0) ≡ (0, 1, 0)": [19, 22, 27, 28, 32, 36, 49, 55, 67, 93, 97, 108, 118, 125, 131, 135, 140, 148, 155, 170, 173, 319, 338, 426], "q = (1/2, 1/2, 1/2)": [20, 23, 28, 32, 33, 43, 54, 56, 71, 89, 99, 106, 116, 126, 129, 132, 144, 150, 155, 170, 172, 323, 323, 414], "q = (1/2, 1/2, 0)": [20, 21, 27, 32, 35, 45, 52, 59, 68, 90, 98, 101, 118, 125, 134, 138, 138, 150, 157, 170, 170, 323, 330, 413], "q = (1, 0, 1/2)": [21, 24, 26, 28, 30, 40, 43, 50, 71, 95, 105, 105, 117, 122, 133, 137, 138, 141, 161, 169, 174, 328, 334, 417]}, "dispersion_cm-1": {"(ζ, 0, 0)": {"ζ = 0": [0, 0, 0, 17, 30, 37, 43, 57, 59, 92, 99, 103, 122, 125, 134, 135, 143, 144, 159, 170, 173, 316, 336, 412], "ζ = 1/4*": [13, 15, 19, 28, 33, 34, 44, 58, 58, 92, 100, 100, 123, 126, 133, 134, 142, 145, 159, 171, 172, 319, 334, 413], "ζ = 1/2*": [18, 22, 23, 29, 30, 41, 50, 57, 64, 92, 98, 101, 123, 126, 133, 134, 140, 147, 159, 170, 172, 323, 333, 416], "ζ = 3/4*": [18, 24, 25, 29, 31, 41, 48, 55, 67, 92, 99, 105, 121, 124, 133, 135, 140, 148, 156, 170, 172, 322, 336, 422], "ζ = 1": [19, 22, 27, 28, 32, 36, 49, 55, 67, 93, 97, 108, 118, 125, 131, 135, 140, 148, 155, 170, 173, 319, 338, 426]}, "(0, ζ, 0)": {"ζ = 0": [0, 0, 0, 18, 29, 37, 43, 57, 59, 87, 102, 105, 122, 125, 134, 138, 143, 144, 157, 170, 175, 325, 326, 411], "ζ = 1/4*": [13, 16, 22, 23, 32, 39, 45, 54, 62, 86, 101, 104, 120, 125, 133, 136, 145, 146, 156, 170, 174, 325, 326, 412], "ζ = 1/2*": [22, 24, 26, 30, 34, 42, 50, 57, 64, 85, 99, 105, 117, 126, 132, 134, 144, 150, 154, 170, 173, 324, 328, 416], "ζ = 3/4*": [22, 26, 28, 31, 32, 38, 48, 57, 66, 90, 97, 108, 117, 126, 130, 134, 142, 150, 154, 171, 172, 321, 334, 423], "ζ = 1": [19, 22, 27, 28, 32, 36, 49, 55, 67, 93, 97, 108, 118, 125, 131, 135, 140, 148, 155, 170, 173, 319, 338, 426]}, "(0, 0, ζ)": {"ζ = 0": [0, 0, 0, 17, 29, 37, 43, 58, 59, 87, 99, 104, 122, 125, 134, 135, 143, 146, 158, 171, 173, 316, 329, 415], "ζ = 1/8*": [10, 11, 17, 18, 30, 35, 44, 57, 58, 88, 100, 103, 123, 125, 134, 135, 142, 145, 157, 171, 173, 317, 330, 416], "ζ = 1/4*": [17, 19, 20, 26, 31, 33, 50, 57, 57, 89, 99, 104, 124, 124, 134, 135, 142, 144, 156, 171, 172, 319, 331, 417], "ζ = 3/8*": [18, 21, 24, 28, 30, 34, 55, 55, 64, 89, 93, 108, 123, 126, 132, 135, 143, 144, 155, 170, 172, 322, 332, 418], "ζ = 1/2": [16, 22, 25, 29, 32, 34, 54, 55, 71, 87, 91, 110, 123, 126, 131, 135, 144, 144, 154, 170, 172, 322, 332, 419]}}, "density_of_states": {"bin_width_cm-1": 25, "percent_of_modes": [9, 18, 10, 7, 11, 19, 13, 0, 0, 0, 0, 0, 4, 5, 0, 0, 4, 0]}, "mean_frequency_cm-1": 125, "mean_frequency_by_element_cm-1": {"Ag": 77, "Hg": 56, "Si": 320, "Te": 110, "Se": 141}, "debye_temperature_of_the_mean_frequency_K": 240, "widest_gap_cm-1": 141, "branch_groups": [{"branches": 9, "range_cm-1": [0, 75], "kinetic_energy_percent": {"Ag": 40, "Te": 27, "Hg": 25}}, {"branches": 10, "range_cm-1": [85, 161], "kinetic_energy_percent": {"Te": 59, "Ag": 19, "Se": 12}}, {"branches": 2, "range_cm-1": [169, 175], "kinetic_energy_percent": {"Se": 53, "Ag": 24, "Te": 22}}, {"branches": 2, "range_cm-1": [316, 338], "kinetic_energy_percent": {"Si": 89, "Te": 10}}, {"branches": 1, "range_cm-1": [411, 426], "kinetic_energy_percent": {"Si": 84, "Se": 15}}], "zero_point_energy_meV_per_atom": 23.3, "vibrational_free_energy_meV_per_atom": {"50 K": 21, "100 K": 12, "200 K": -20, "298 K": -62, "600 K": -237, "1000 K": -528}, "vibrational_entropy_J_per_K_mol_atoms": {"50 K": 11.4, "100 K": 22.5, "200 K": 37.0, "298 K": 46.3, "600 K": 63.3, "1000 K": 76.0}, "isochoric_heat_capacity_J_per_K_mol_atoms": {"50 K": 12.8, "100 K": 18.9, "200 K": 22.7, "298 K": 23.8, "600 K": 24.6, "1000 K": 24.8}, "isochoric_specific_heat_at_298_K_J_per_g_K": 0.21, "mean_on_site_force_constant_N_per_m": {"Ag": 54, "Hg": 60, "Si": 186, "Te": 116, "Se": 123}, "rms_displacement_along_one_axis_at_298_K_Å": {"Ag": 0.204, "Hg": 0.193, "Si": 0.12, "Te": 0.146, "Se": 0.14}, "rms_displacement_along_one_axis_at_0_K_Å": {"Ag": 0.057, "Hg": 0.049, "Si": 0.052, "Te": 0.044, "Se": 0.048}, "rms_displacement_by_axis_at_298_K_Å": {"Ag": {"a": 0.19, "b": 0.214, "c": 0.206}, "Hg": {"a": 0.212, "b": 0.17, "c": 0.182}, "Si": {"a": 0.126, "b": 0.116, "c": 0.117}, "Te": {"a": 0.152, "b": 0.148, "c": 0.143}, "Se": {"a": 0.121, "b": 0.154, "c": 0.13}}}, "ground_state": {"method": "r²SCAN+rVV10", "program": "dft", "energy_above_hull_meV_per_atom": 45, "magnetic_order": "none"}, "notes_on_the_results": {"notes": ["For the interpolation, each force constant, apart from the dipoles' part, which is summed by Ewald's method, is shared among its pair's periodic images, with weights that fall as the seventh power of their distance, and the shares are then adjusted to meet Born and Huang's conditions of rotational invariance and zero stress. That leaves the modes at the superlattice's own wavevectors as they were calculated.", "The zone's boundary is listed only where a wave doubles the cell. The softest mode there has 66% of its kinetic energy on Ag and 32% on Te. Ag moves furthest.", "The dispersion's lines are in the reciprocal axes of the conventional cell, and run from Γ up to the wave that doubles the primitive cell. A point with * is interpolated, which is least sure for the lowest branches, and can make a real mode imaginary, or an imaginary one real. At ζ = 0 the longitudinal modes have their shift for that direction.", "The remaining notes are on the crystal's structure and ground state.", "The crystal's relaxation moved far from the starting structure."]}, "run_times": {"this_property": ["r²SCAN+rVV10 single point, 121 runs: from 18 s (8 atoms, 256 k-points) to 87 s (16 atoms, 128 k-points) on 16 vCPUs (AMD EPYC), summing to 89 min.", "r²SCAN DFPT permittivity and Born charges with their ground state (8 atoms, 180 k-points, further k-points of its own for the field's response): 7.1 min on 4 vCPUs (Intel Xeon 6975P-C).", "phonopy, phonon spectrum and thermal properties from given force constants (8 atoms): 2 s on 4 vCPUs (Intel Xeon).", "phonopy, phonon spectrum and thermal properties from given force constants (8 atoms): 11 s on 1 vCPU (Intel Xeon).", "phonopy, phonon density of states from given force constants (8 atoms): 4 s on 1 vCPU (Intel Xeon).", "phonopy, phonon dispersion from given force constants (8 atoms): 1 s on 1 vCPU (Intel Xeon).", "Together these used 24 vCPU-hours."]}}